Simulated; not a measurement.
{"formula": "Zr3Ir2PtAl3", "space_group": "P-62m", "property": "plasma frequency and Fermi velocity", "method": {"name": "r²SCAN", "program": "The DFT code and BoltzTraP2 26.3.1", "known_error": "In our tests on 28 metals, its plasma frequencies missed the measured ones by 13% in the median and were mostly too high, most of all in the magnets Fe and FeSn, at 1.7 and 2.6 times the measured."}, "notes": ["BoltzTraP2 interpolated the bands from 120 irreducible k-points. The sums over the Fermi surface are at 300 K, without spin–orbit coupling. The plasma frequency is Drude's, unscreened. All electrons are taken to have one mean free path λ, which isn't calculated. Correlations that make electrons heavier are left out."], "structure": {"cell": {"a": 7.128, "c": 3.571}, "sites": [["Zr", "3f", 0.4074, 0, 0], ["Ir", "2d", "1/3", "2/3", 0.5], ["Pt", "1a", 0, 0, 0], ["Al", "3g", 0.7416, 0, 0.5]], "relaxed_in": "r²SCAN", "starting_structure": "a calculated one from the Open Quantum Materials Database"}, "values": {"plasma_frequency_eV": 3.83, "rms_fermi_velocity_1e5_m_per_s": 4.86, "resistivity_times_mean_free_path_1e-16_ohm_m2": 17.7, "lowest_plasma_frequency_eV": 2.06, "highest_plasma_frequency_eV": 5.96, "resistivity_times_mean_free_path_along_best_axis_1e-16_ohm_m2": 7.75, "resistivity_times_mean_free_path_along_worst_axis_1e-16_ohm_m2": 49.9}, "ground_state": {"method": "r²SCAN", "program": "dft", "energy_above_hull_meV_per_atom": 9, "magnetic_order": "none"}, "notes_on_the_results": {"notes": ["The plasma frequency is 2.06 eV in the ab plane and 5.96 along c, with a root mean square of 3.83. On their own k-mesh, these sums have 0.42 states per eV and atom at the Fermi level.", "The resistivity times λ is 49.9 × 10⁻¹⁶ Ω m² in the ab plane and 7.75 along c, with a harmonic mean of 17.7."]}, "run_times": {"this_property": ["r²SCAN single point with band energies, 2 runs (9 atoms, 396 k-points): 19 s (bands at 56 k-points) and 23 s (bands at 120 k-points) on 4 vCPUs (AMD EPYC).", "r²SCAN single point with band energies (9 atoms, 396 k-points, bands at 320 k-points): 14 s on 16 vCPUs (AMD EPYC).", "BoltzTraP2, band interpolation and Boltzmann transport, 2 runs (9 atoms, 6 bands): 3 s (56 irreducible k-points) and 3 s (120 irreducible k-points) on 4 vCPUs (AMD EPYC).", "Together these used 6.9 vCPU-minutes."]}}